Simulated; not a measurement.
{"formula": "NiGaS2", "space_group": "I2_12_12_1", "property": "band gap", "method": {"name": "HSE06, without phonons or spin–orbit coupling", "program": "dft", "known_error": "In our tests on 44 magnetic insulators of 3d metals, HSE06 missed the measured gap, mostly an edge of absorption, by 0.7 eV on average, and was usually too wide."}, "notes": ["The least direct gap is taken within one spin.", "HSE06 can open a false gap in a magnetic chalcogenide, pnictide or intermetallic compound of V, Cr, Fe, Co or Ni that is really a metal, or make a real gap far too wide: in one of our tests three times the measured one.", "Coordinates of k are in the reciprocal axes of the conventional cell.", "The remaining notes are on the crystal's structure and ground state.", "Without a U, r²SCAN can turn an insulating sulfide or selenide with moments into a metal, as r²SCAN did GaV₄S₈ in our tests, though most such metals had no gap in HSE06 either.", "r²SCAN can give a metal moments that are too large, or that the real one lacks, and can choose the wrong order."], "values": {"band_gap_eV": 1.44, "gap_type": "indirect", "valence_top_at": "Γ", "conduction_bottom_at": "zone-boundary point k = (0, 0, 1)", "least_direct_gap_eV": 1.51, "least_direct_gap_at": "Γ"}, "structure": {"cell": {"a": 5.136, "b": 5.424, "c": 10.315}, "sites": [["Ni", "4c", 0, 0.25, 0.1147], ["Ga", "4c", 0, 0.25, 0.6283], ["S", "4a", 0.7688, 0, 0.25], ["S", "4b", 0.25, 0.9999, 0]], "relaxed_in": "r²SCAN", "starting_structure": "a calculated one from the Alexandria database"}, "ground_state": {"method": "r²SCAN", "program": "dft", "energy_above_hull_meV_per_atom": 48, "band_gap_eV": 0.0, "magnetic_order": "ferromagnetic"}, "notes_on_the_results": {"notes": ["Both edges belong to the minority spin.", "The structure was relaxed as a metal's, since r²SCAN leaves it no gap.", "The remaining notes are on the crystal's structure and ground state.", "The crystal's relaxation began in space group I-42d with 8 atoms in the primitive cell, and didn't keep that symmetry."]}, "run_times": {"this_property": ["HSE06 single point with band energies (8 atoms, 135 k-points, bands at 10 k-points, spin-polarised): 81 s on 16 vCPUs (AMD EPYC)."]}}